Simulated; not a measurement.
{"property": "binding of a point defect to a dislocation", "host": "GaP", "host_structure": "zinc-blende", "dislocation": "30° Shockley partial", "burgers_vector": "1/6⟨112⟩, 2.23 Å long", "line": "⟨110⟩", "glide_plane": "{111}", "core": "Ga core", "form": "glide set, with its core atoms paired along the line", "defect": "Si in place of P", "series": ["Substitutes for P, and its vacancy, at the 30° Shockley partial (Ga core) in GaP, by defect", "Si in place of P at the dislocations of GaP, by dislocation"], "definition": "The defect's energy in the perfect crystal less that at its best place found at the core, each over the same cell without it, so that a positive value means attraction. The defect is defined by the atoms added and removed, and may take any shape. The main value has the Fermi level at the middle of each method's own gap, and on each side the charge that HSE06 makes stable there, among those found. The cores' own bands keep their filling.", "cell": "A periodic cell of 576 atoms, 15.4 Å long along the line, has two straight dislocations of opposite sign, joined by a ribbon of intrinsic stacking fault. Each lies 19 Å from the nearest other, and the cell was strained to cancel its mean stress, except along the line. The two cores are chemically unlike, and can carry opposite charges, which shifts each one's electrostatic potential. One dislocation takes the defect.", "method": "Plane-wave PAW DFT in our DFT code, at 0 K, with no vibrations or spin–orbit coupling. Every run has a cutoff of 330 eV (the middle of its fade, and below the program's default for many elements) and Gaussian smearing of 0.01 eV. r²SCAN relaxed the structures, at its own lattice. The values in HSE06 and a dielectric-dependent r²SCAN hybrid (10.7% exact exchange, which is 1/ε∞ in r²SCAN) are single points on those. Each supercell's energy follows our DFT code's search for lower electronic states, magnetic ones included. The reference is a perfect supercell of 576 atoms with the same length along the line. Forces are under 0.02 eV/Å, at the k-point (¼, ¼, ¼). Charged cells have Kumagai and Oba's correction, with r²SCAN's static permittivity (a mean of 11.4), and the two cells are aligned by the potential at the atoms farthest from the cores. A charge counts only where our own test finds its carriers bound to the defect, and not spread through the cell or along a core. A carrier that only a hybrid's own relaxation would trap is missed.", "search": "At the core the learned potential PET-MAD made 68 relaxations, from unlike sites and from random leaps. At each charge of the main search another learned potential relaxed 48 starts. DFT relaxed 18 structures: the lowest of those and some sites picked for their strain or bonding, and at other charges its own lowest and some with a bond opened. The perfect crystal was searched likewise, with 3 in DFT.", "known_errors": "This kind of calculation missed its small check against measurements. In Si, r²SCAN binds neutral O 44% and neutral B 90% more strongly than measured, and neutral Au 53% more weakly, though measurements average over sites. A weaker check of sites, mostly against images of nitride alloys, passed with 9 of 10: in eight cases in GaN, AlN and diamond (four from one experiment) r²SCAN puts the solute on the observed side of the core, as its size alone would, and in GaN it picks the dislocation that gathers more Al, but not the one that gathers more Mg. Binding energies in other hosts, and the charge levels, are unchecked. In 15 repeats, a cell with 1.8 times the atoms changed r²SCAN's binding by 0.025 eV (3%) on average, and by up to 0.08 eV (20%) for a charged dopant in GaAs. In 5, a longer line changed it by 0.016 eV (1%) on average. In 29 random cases, two searches from different seeds, one twice as wide and neither with exchanges of atoms, gave main values within 0.05 eV in 25. For a vacancy and an interstitial in SiC they differed by 0.6 and 0.7 eV (19 and 66%). In 6 cases the energy at some charge differed by over 0.1 eV, so the other charges and the levels are less sure. On 67 bindings in 14 semiconductors, r²SCAN in VASP differed by 0.024 eV (2%) on average, and at most by 0.18 eV (43%), for Cu in InP. That leaves out five in which VASP ended in another spin state, and those in which it gave no value. In 58 tests of r²SCAN, PBEsol and RPBE on small cells, these settings gave forces within 0.5% of those at 600 eV with the default cores.", "doubts": ["A charged defect's binding here includes the electrostatic potential of a charged line, which depends on the distance to the other core, and in a real crystal on its screening."], "charge": {"at_the_core": -1, "in_the_perfect_crystal": -1}, "binding_energy_eV": {"r²SCAN": 0.14, "HSE06": 0.15, "dielectric-dependent r²SCAN hybrid": 0.14}, "agreement": "All find attraction. They span 0.01 eV, or 7% of their mean size.", "by_charge": {"+3": {"r²SCAN at the core": "leaves holes in a band", "r²SCAN in the perfect crystal": "not calculated"}, "+1": {"r²SCAN at the core": "4 Ga at 2.30–2.45 Å, 0.0 μB", "r²SCAN in the perfect crystal": "leaves holes in a band"}, "0": {"r²SCAN at the core": "4 Ga at 2.33–2.41 Å, 1.0 μB", "r²SCAN in the perfect crystal": "4 Ga at 2.35–2.38 Å, 1.0 μB", "binding_eV": {"r²SCAN": 0.6}}, "−1": {"r²SCAN at the core": "4 Ga at 2.33–2.43 Å, 0.0 μB", "r²SCAN in the perfect crystal": "4 Ga at 2.35 Å, 0.0 μB", "binding_eV": {"r²SCAN": 0.14, "HSE06": 0.15}}}, "charge_levels": {"about": "Transitions between the charges that count, in eV above the perfect crystal's valence edge, so with no shallow, hydrogen-like ones. HSE06 has only the charges that r²SCAN makes stable in or near its gap, at the core or in the crystal. The core's are given only within the window in which the clean core stays neutral, as judged by the clean array's bands and by opening a bond to trap two carriers.", "r²SCAN": {"crystal's_gap": 1.85, "in_the_perfect_crystal": {"0/−1": 0.08}, "window": [0.42, 1.47], "at_the_core": {"+1/−1": 0.72}, "binding_eV_with_the_Fermi_level_at_the_window's_ends": [0.74, 0.14]}, "HSE06": {"crystal's_gap": 2.23, "in_the_perfect_crystal": {"0/−1": 0.14}, "window": [0.71, 1.96], "at_the_core": {"+1/−1": 1.02}, "binding_eV_with_the_Fermi_level_at_the_window's_ends": [0.77, 0.15]}}, "by_place": {"about": "r²SCAN's binding at each unlike place that it relaxed, with the charge −1 there and in the perfect crystal. It leaves out 1 where the defect didn't hold that charge or the other dislocation changed, which may be lower.", "columns": ["x from the core's middle (Å)", "y", "the clean site's volume (% over the crystal's)", "nearest atoms", "binding (eV)"], "rows": [[-0.4, -3.3, 4.5, "4 Ga at 2.33–2.43 Å", 0.14], [-0.5, -3.3, 5.6, "4 Ga at 2.33–2.42 Å", 0.12], [8.5, -9.8, 0.0, "4 Ga at 2.35 Å", 0.02, "between the dislocations"], [1.9, -0.2, 8.5, "4 Ga at 2.35–2.39 Å", -0.12], [-1.0, 6.2, -2.5, "4 Ga at 2.31–2.34 Å", -0.26], [2.1, -0.3, 0.2, "4 Ga at 2.32–2.36 Å", -0.3], [-2.0, -0.3, -0.6, "4 Ga at 2.32–2.35 Å", -0.33]]}, "structures_in_r²SCAN": {"about": "Of the main states. Atoms are given in Å from the guest, with z along the line, and at the core y normal to {111}. The crystal's nearest neighbours are 2.36 Å apart. A Löwdin charge depends on its basis, and suits only a comparison of the two places.", "clean_core": {"period_ang": 7.71, "in_7.71_ang_of_line": {"rings_of_3_4_5_or_7_atoms": {"5": 3}, "atoms_without_their_four_usual_neighbours": {"Ga bonded to 1 Ga and 3 P": 2}}, "shortest_and_longest_bonds_ang": {"Ga–P": [2.32, 2.46], "Ga–Ga": [2.48, 2.48]}, "least_and_greatest_bond_angle_deg": [88, 128]}, "at_the_core": {"ang_from_the_core's_middle": 3.3, "side": "away from the extra half-plane (stretched)", "clean_site's_Voronoi_volume_percent_over_the_crystal's": 4.5, "clean_site's_neighbours": {"Ga": 4}, "electron's_potential_energy_at_the_clean_site_over_the_far_atoms'_eV": 0.0, "nearest_atoms": "4 Ga at 2.33–2.43 Å", "ang_off_its_site": 0.02, "host_atoms_that_moved_over_0.3_bonds": 0, "Lowdin_charge_e": -0.08, "moment_added_to_the_cell_muB": 0.0, "charge_correction_eV": 0.06, "atoms": ["Si 0.00 0.00 0.00", "Ga -1.22 0.74 1.85", "Ga -0.02 -2.38 0.09", "Ga 2.26 0.70 0.45", "Ga -1.22 0.73 -1.97", "P -1.40 3.10 1.51", "P 3.41 -0.11 -1.49", "P -0.03 -0.01 -3.85", "P 1.09 -3.26 -1.79", "P -0.02 -0.01 3.88", "P -3.47 -0.08 1.83", "P -2.27 -3.25 0.01", "P 1.09 -3.25 2.07", "P -3.47 -0.10 -2.05", "P 2.63 3.03 0.85", "Ga 0.57 4.03 0.51", "Ga 2.24 0.72 -3.39", "P 3.40 -0.11 2.38", "P -1.57 3.04 -2.37"]}, "in_the_perfect_crystal": {"nearest_atoms": "4 Ga at 2.35 Å", "ang_off_its_site": 0.0, "host_atoms_that_moved_over_0.3_bonds": 0, "Lowdin_charge_e": -0.08, "moment_added_to_the_cell_muB": 0.0, "charge_correction_eV": 0.06, "atoms": ["Si 0.00 0.00 0.00", "Ga -1.11 0.78 -1.91", "Ga -1.11 0.78 1.91", "Ga 0.00 -2.35 0.00", "Ga 2.21 0.78 0.00", "P -0.01 0.01 3.87", "P -0.01 0.01 -3.87", "P -2.23 -3.17 0.00", "P -3.35 0.01 -1.94", "P 1.11 -3.17 1.93", "P -3.35 0.01 1.94", "P -1.12 3.16 -1.94", "P 1.11 -3.17 -1.93", "P -1.12 3.16 1.94", "P 2.25 3.16 0.00", "P 3.36 0.01 -1.93", "P 3.36 0.01 1.93"]}}, "run_times": ["r²SCAN relaxation of the host alone in the dipole's cell, with a search for lower electronic states, in our DFT code (576 atoms): 46 s on one H200.", "a search of a defect's sites and shapes, with the learned potential PET-MAD, 2 runs (576 atoms): 202 to 218 s each on 16 vCPUs (AMD EPYC).", "r²SCAN relaxation of the defect in the dipole's cell, with a search for lower electronic states, in our DFT code, 18 runs (576 atoms): 42 to 116 s each on one H100.", "relaxations with a learned potential, and not DFT, 7 runs (576 atoms): 4 to 20 s each on one shared H100.", "HSE06 single point of the defect in the dipole's cell, with a search for lower electronic states, in our DFT code, 2 runs (576 atoms): 87 s each on one H100.", "HSE06 single point of the host alone in the dipole's cell, with a search for lower electronic states, in our DFT code (576 atoms): 86 s on one H100.", "r²SCAN relaxation of carriers that the clean core traps, in the dipole's cell, with a search for lower electronic states, in our DFT code, 2 runs (576 atoms): 43 to 76 s each on one H100.", "HSE06 single point of carriers that the clean core traps, in the dipole's cell, with a search for lower electronic states, in our DFT code (576 atoms): 87 s on one H100.", "dielectric-dependent r²SCAN hybrid single point of the defect in the dipole's cell, with a search for lower electronic states, in our DFT code (576 atoms): 128 s on one H100.", "dielectric-dependent r²SCAN hybrid single point of the host alone in the dipole's cell, with a search for lower electronic states, in our DFT code (576 atoms): 116 s on one H200.", "r²SCAN relaxation of the host alone in the perfect supercell, with a search for lower electronic states, in our DFT code (576 atoms): 35 s on one H200.", "r²SCAN relaxation of the defect in the perfect supercell, with a search for lower electronic states, in our DFT code, 3 runs (576 atoms): 41 to 90 s each on one H100.", "HSE06 single point of the defect in the perfect supercell, with a search for lower electronic states, in our DFT code, 2 runs (576 atoms): 91 to 128 s each on one H100.", "HSE06 single point of the host alone in the perfect supercell, with a search for lower electronic states, in our DFT code (576 atoms): 79 s on one H200.", "dielectric-dependent r²SCAN hybrid single point of the defect in the perfect supercell, with a search for lower electronic states, in our DFT code (576 atoms): 121 s on one H100.", "dielectric-dependent r²SCAN hybrid single point of the host alone in the perfect supercell, with a search for lower electronic states, in our DFT code (576 atoms): 112 s on one H200."]}